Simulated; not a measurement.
{"material": "amorphous SiO₂/largely crystalline HfO₂ with an oxide layer of 75% Al and 25% W", "family": "dipole layers between amorphous silica and largely crystalline hafnia", "design": {"dopant": "W", "codopant": "Al", "share": 75}, "added_cations_1e14_per_cm2": {"Al": 5.44, "W": 1.81}, "method": "Learned potentials made this structure. NEP89 quenched the two films, and PET-MAD relaxed them, and then, with every mass set to 25 u, melted the middle of the stack at 5000 K, held it at 3200 K for 4.5 ps, cooled it to 1400 K in 9 ps and then to 100 K, and relaxed it. r²SCAN at 500 eV (PAW, Γ point, dipole correction) then relaxed it for up to 12 steps, towards 0.12 eV/Å. Atoms tagged 0 stayed where the potentials put them, and those tagged 2 moved as one body. The undoped stacks' and crystalline oxides' values were calculated beforehand in the DFT code, with the same PAW files. A threshold shift is the vacuum step of a blank, which is the same stack with a layer of HfO₂, less this stack's.", "check_against_measurements": "This method missed its check: for six elements, differences between mean shifts were 0.32 V off, where 0.25 was allowed and predicting no change gives 0.44. That supports a large change's direction, and not its size. The other quantities are unchecked. Measured with Al alone, in other stacks: +40 mV for each 10¹⁴/cm² (Suarez-Segovia et al., IEEE Electron Device Letters), and +0.12 V for 0.56 nm of its oxide (Zheng et al., IEEE Transactions on Electron Devices, 2022). No measured shift was compared for W.", "limits": "There is no silicon channel, gate metal or fixed charge, and the layer was put at the interface by hand. The potentials have no explicit long-range electrostatics. PET-MAD's energies favour large dipoles more than r²SCAN's do, so it probably exaggerates differences between layers. The slab's free faces can set its gap. The melt's height is fixed by an assumed volume for each oxide, which the added thickness mostly repeats.", "note": "This is one small glass. Its step scatters from glass to glass by 0.6 to 1.2 V, depending on the layer, so only the mean of many is a prediction. A state's shares are as the DFT code divides it among the atoms, and another division would give other shares.", "zero_of_the_shifts": "The blank only adds HfO₂ to HfO₂, which should shift nothing, yet its vacuum step lies 0.26 ± 0.05 V from that of the stack with no layer, for an unknown cause. So the zero of these shifts is unsure by about that much, and those from the blank were mostly more negative than the measured ones.", "threshold_shift_of_all_cells_V": {"mean": 0.065, "standard_error": 0.077, "cells": 125, "mean_from_the_stack_with_no_layer": 0.329}, "r2SCAN": {"vacuum_step_hafnia_less_silica_eV": -2.326, "slab_gap_eV": 2.499, "highest_filled_state_shares": {"O": 0.95, "Si": 0.03, "Hf": 0.0, "Al": 0.02, "W": 0.0}, "lowest_empty_state_shares": {"O": 0.39, "Si": 0.0, "Hf": 0.04, "Al": 0.01, "W": 0.56}, "threshold_shift_V": 0.686, "largest_force_left_eV_per_angstrom": 0.069, "dopants": {"Al": {"effective_coordination_number": 3.71, "oxygen_bond_angstrom": 1.766, "share_of_its_oxygens_on_Si": 0.3, "share_of_its_oxygens_on_Hf": 0.65}, "W": {"effective_coordination_number": 4.88, "oxygen_bond_angstrom": 1.859, "share_of_its_oxygens_on_Si": 0.0, "share_of_its_oxygens_on_Hf": 0.9}}, "Si_O_Si_bridges": 44, "oxygens_on_one_Si": 8, "O_O_bonds": 0}, "HSE06_on_that_structure": {"vacuum_step_hafnia_less_silica_eV": -2.452, "slab_gap_eV": 3.615}, "structure_from_the_learned_potentials": {"cell_angstrom": [10.5, 10.5, 29.0], "elements": "O O Si O Si O Si O O O O Si O Si O O Si O O O O O O Si O O O O Si O O O Si Si Si O O Si O O Si O Si O O Si Si O O Si O Si Si O Si Si O O O O O O O O O O O Si O O Si Si O O Hf Hf O O O Hf Hf O O O O Hf Hf O Hf O Hf Hf O O O O O O O Hf Hf O O O O O O O O O Hf Hf O O O Hf Hf O O Hf O Hf O O O O Hf O Hf Hf O Hf Hf O O O O O Hf O Hf O O O O O Al O O W O O Al O O W Al O Al O O Al O O Al O O", "tags": "00001100111011010101000000110000100001011011001110101111010001100100101011122122111212212221211121221111211112211212122221222111222112221212122111111111111111111111111", "positions_angstrom": [[2.664, 7.051, 7.451], [5.564, 3.476, 7.922], [6.219, 0.589, 6.952], [2.446, 10.055, 8.862], [1.231, 3.043, 11.591], [5.55, 0.283, 10.134], [6.163, 3.412, 6.421], [1.375, 8.033, 5.418], [9.325, 0.632, 12.303], [6.6, 6.703, 10.032], [9.542, 8.616, 11.67], [8.824, 4.387, 7.24], [4.892, 5.891, 11.963], [6.126, 1.796, 13.501], [7.292, 1.156, 8.064], [10.196, 6.082, 11.792], [5.41, 6.345, 5.928], [4.03, 7.126, 9.789], [6.736, 7.254, 5.619], [0.124, 10.345, 10.017], [0.376, 8.959, 7.669], [8.032, 5.595, 7.92], [9.531, 3.603, 8.48], [0.558, 3.048, 8.502], [3.46, 4.846, 8.5], [6.916, 9.828, 6.218], [5.005, 1.811, 14.643], [7.248, 2.246, 10.471], [0.179, 8.973, 6.071], [4.008, 6.889, 5.234], [3.392, 2.081, 8.522], [5.607, 4.732, 5.604], [9.208, 4.826, 12.217], [7.649, 8.38, 6.41], [3.836, 6.4, 8.378], [9.908, 4.815, 6.099], [5.872, 1.86, 5.955], [9.407, 10.136, 11.084], [5.21, 6.528, 7.527], [1.035, 7.952, 10.073], [6.475, 3.509, 11.094], [7.77, 8.082, 8.02], [5.24, 7.049, 10.895], [9.23, 6.896, 9.668], [9.162, 8.438, 5.772], [3.307, 0.58, 7.9], [7.811, 6.797, 8.966], [1.35, 1.531, 12.069], [7.749, 4.524, 11.423], [0.934, 4.253, 5.994], [2.515, 3.926, 12.038], [4.21, 3.451, 8.786], [7.022, 0.85, 9.681], [6.085, 0.419, 12.65], [1.018, 9.316, 9.129], [5.114, 10.127, 11.587], [0.987, 2.714, 5.372], [5.03, 3.676, 10.265], [1.383, 4.032, 7.523], [1.86, 5.415, 5.36], [4.829, 0.07, 7.648], [1.171, 3.072, 9.958], [8.067, 10.244, 10.184], [2.594, 0.757, 6.445], [7.766, 3.491, 6.44], [5.705, 3.168, 12.565], [0.278, 0.039, 5.564], [2.464, 6.873, 5.831], [3.618, 10.431, 12.021], [0.528, 1.597, 7.754], [10.191, 7.384, 10.838], [1.073, 1.298, 6.224], [5.166, 5.31, 18.23], [4.865, 6.983, 20.194], [3.65, 5.463, 19.549], [2.506, 8.672, 23.345], [1.036, 8.675, 21.952], [4.856, 10.424, 20.081], [9.006, 8.683, 21.745], [2.508, 1.67, 23.345], [3.672, 8.668, 19.761], [2.375, 7.091, 19.406], [7.592, 1.983, 14.086], [1.36, 10.423, 23.766], [7.635, 6.169, 16.235], [2.507, 5.168, 23.343], [10.424, 3.421, 22.23], [1.448, 1.758, 19.204], [7.76, 5.174, 23.329], [3.805, 6.921, 23.715], [5.17, 6.922, 22.24], [3.378, 1.523, 19.659], [3.804, 10.421, 23.72], [10.355, 1.994, 17.363], [6.937, 8.95, 17.01], [10.46, 8.744, 17.74], [9.007, 1.672, 21.747], [2.134, 2.824, 16.536], [1.039, 5.171, 21.946], [5.168, 10.422, 22.242], [9.081, 5.373, 19.582], [10.331, 5.338, 17.919], [5.301, 3.45, 16.671], [1.531, 0.121, 16.576], [3.752, 8.676, 21.759], [5.231, 3.121, 19.895], [10.198, 7.075, 20.009], [2.456, 5.272, 17.623], [4.321, 1.296, 17.901], [6.282, 8.673, 21.946], [5.171, 3.421, 22.239], [6.568, 7.107, 17.522], [2.809, 3.619, 19.558], [6.284, 1.67, 21.953], [10.221, 2.689, 14.572], [10.425, 6.922, 22.228], [0.681, 9.01, 15.35], [9.057, 6.926, 23.697], [6.614, 10.42, 23.764], [7.759, 8.674, 23.331], [9.01, 5.174, 21.744], [0.949, 7.037, 17.96], [1.36, 3.422, 23.766], [9.055, 10.425, 23.708], [3.756, 1.669, 21.759], [10.081, 10.044, 20.068], [0.532, 0.121, 18.478], [7.58, 4.251, 18.647], [7.762, 1.671, 23.335], [10.422, 10.425, 22.232], [3.804, 3.418, 23.715], [3.719, 1.182, 15.909], [6.217, 10.244, 18.329], [6.284, 5.174, 21.945], [6.615, 3.426, 23.76], [1.362, 6.92, 23.761], [7.526, 9.677, 19.538], [9.055, 3.424, 23.7], [4.023, 5.031, 16.251], [3.756, 5.168, 21.759], [1.098, 3.582, 18.373], [1.038, 1.673, 21.95], [6.616, 6.924, 23.759], [7.878, 7.055, 19.12], [8.776, 5.157, 13.739], [6.939, 1.704, 18.078], [9.169, 1.386, 13.804], [4.113, 9.835, 15.625], [4.68, 8.653, 18.034], [6.125, 3.282, 18.303], [5.413, 8.521, 11.564], [10.225, 3.571, 12.063], [2.196, 0.3, 12.906], [3.821, 4.712, 14.392], [2.343, 10.068, 19.295], [0.744, 1.766, 15.695], [4.022, 4.529, 12.653], [2.163, 7.885, 16.485], [8.886, 8.594, 19.9], [1.511, 9.366, 13.676], [10.354, 3.801, 19.984], [8.865, 6.216, 15.049], [10.135, 7.331, 15.307], [2.198, 1.335, 14.494], [3.884, 8.346, 16.422], [10.027, 0.3, 15.059], [4.794, 6.863, 16.146]]}, "structure_after_r2SCAN": {"cell_angstrom": [10.5, 10.5, 29.0], "elements": "O O Si O Si O Si O O O O Si O Si O O Si O O O O O O Si O O O O Si O O O Si Si Si O O Si O O Si O Si O O Si Si O O Si O Si Si O Si Si O O O O O O O O O O O Si O O Si Si O O Hf Hf O O O Hf Hf O O O O Hf Hf O Hf O Hf Hf O O O O O O O Hf Hf O O O O O O O O O Hf Hf O O O Hf Hf O O Hf O Hf O O O O Hf O Hf Hf O Hf Hf O O O O O Hf O Hf O O O O O Al O O W O O Al O O W Al O Al O O Al O O Al O O", "tags": "00001100111011010101000000110000100001011011001110101111010001100100101011122122111212212221211121221111211112211212122221222111222112221212122111111111111111111111111", "positions_angstrom": [[2.664, 7.051, 7.451], [5.564, 3.476, 7.922], [6.219, 0.589, 6.952], [2.446, 10.055, 8.862], [1.286, 3.021, 11.571], [5.614, 0.286, 10.128], [6.163, 3.412, 6.421], [1.375, 8.033, 5.418], [9.399, 0.563, 12.306], [6.634, 6.685, 10.03], [9.588, 8.557, 11.649], [8.824, 4.387, 7.24], [4.937, 5.89, 11.945], [6.304, 1.798, 13.444], [7.292, 1.156, 8.064], [10.293, 6.02, 11.704], [5.41, 6.345, 5.928], [4.057, 7.132, 9.787], [6.736, 7.254, 5.619], [0.158, 10.312, 10.02], [0.376, 8.959, 7.669], [8.032, 5.595, 7.92], [9.531, 3.603, 8.48], [0.558, 3.048, 8.502], [3.46, 4.846, 8.5], [6.916, 9.828, 6.218], [5.213, 1.808, 14.61], [7.321, 2.249, 10.436], [0.179, 8.973, 6.071], [4.008, 6.889, 5.234], [3.392, 2.081, 8.522], [5.607, 4.732, 5.604], [9.285, 4.805, 12.172], [7.649, 8.38, 6.41], [3.836, 6.4, 8.378], [9.908, 4.815, 6.099], [5.872, 1.86, 5.955], [9.448, 10.084, 11.076], [5.21, 6.528, 7.527], [1.089, 7.924, 10.038], [6.546, 3.512, 11.046], [7.77, 8.082, 8.02], [5.278, 7.05, 10.88], [9.26, 6.894, 9.637], [9.162, 8.438, 5.772], [3.307, 0.58, 7.9], [7.832, 6.798, 8.957], [1.4, 1.508, 12.054], [7.821, 4.524, 11.396], [0.934, 4.253, 5.994], [2.574, 3.896, 12.014], [4.21, 3.451, 8.786], [7.082, 0.841, 9.669], [6.246, 0.404, 12.623], [1.037, 9.297, 9.112], [5.233, 10.128, 11.583], [0.987, 2.714, 5.372], [5.068, 3.682, 10.266], [1.383, 4.032, 7.523], [1.86, 5.415, 5.36], [4.829, 0.07, 7.648], [1.194, 3.074, 9.949], [8.112, 10.227, 10.18], [2.594, 0.757, 6.445], [7.766, 3.491, 6.44], [5.809, 3.146, 12.521], [0.278, 0.039, 5.564], [2.464, 6.873, 5.831], [3.754, 10.474, 12.032], [0.528, 1.597, 7.754], [10.248, 7.347, 10.789], [1.073, 1.298, 6.224], [5.378, 5.288, 18.148], [5.072, 6.972, 20.095], [3.852, 5.472, 19.43], [2.722, 8.648, 23.241], [1.252, 8.651, 21.848], [5.09, 10.394, 19.981], [9.222, 8.659, 21.64], [2.724, 1.646, 23.24], [3.886, 8.661, 19.651], [2.58, 7.105, 19.263], [7.769, 2.036, 14.022], [1.576, 10.399, 23.662], [7.858, 6.12, 16.213], [2.723, 5.144, 23.238], [10.64, 3.397, 22.125], [1.687, 1.758, 19.131], [7.977, 5.149, 23.225], [4.021, 6.897, 23.611], [5.386, 6.898, 22.135], [3.619, 1.518, 19.56], [4.02, 10.397, 23.616], [10.572, 2.011, 17.295], [7.162, 8.919, 16.915], [10.69, 8.751, 17.658], [9.223, 1.648, 21.643], [2.353, 2.808, 16.47], [1.255, 5.147, 21.842], [5.384, 10.398, 22.138], [9.298, 5.35, 19.482], [10.541, 5.292, 17.83], [5.508, 3.44, 16.586], [1.725, 0.106, 16.494], [3.969, 8.652, 21.655], [5.468, 3.065, 19.783], [10.411, 7.052, 19.905], [2.663, 5.26, 17.522], [4.559, 1.272, 17.81], [6.498, 8.649, 21.842], [5.387, 3.397, 22.135], [6.768, 7.081, 17.453], [3.044, 3.618, 19.468], [6.5, 1.646, 21.848], [10.415, 2.703, 14.535], [10.642, 6.898, 22.124], [0.857, 8.99, 15.309], [9.273, 6.901, 23.593], [6.83, 10.396, 23.66], [7.975, 8.65, 23.227], [9.226, 5.15, 21.64], [1.143, 7.012, 17.807], [1.576, 3.398, 23.662], [9.272, 10.401, 23.604], [3.972, 1.645, 21.654], [10.304, 10.026, 19.979], [0.768, 0.128, 18.416], [7.792, 4.241, 18.55], [7.978, 1.647, 23.231], [10.638, 10.401, 22.128], [4.02, 3.394, 23.611], [3.924, 1.156, 15.838], [6.451, 10.227, 18.215], [6.5, 5.149, 21.841], [6.831, 3.402, 23.656], [1.579, 6.896, 23.656], [7.752, 9.662, 19.43], [9.271, 3.4, 23.596], [4.229, 5.001, 16.148], [3.972, 5.144, 21.655], [1.322, 3.57, 18.296], [1.254, 1.649, 21.846], [6.832, 6.9, 23.655], [8.081, 7.041, 19.052], [8.915, 5.184, 13.7], [7.177, 1.677, 17.938], [9.342, 1.417, 13.748], [4.342, 9.826, 15.54], [4.899, 8.622, 17.928], [6.358, 3.246, 18.194], [5.482, 8.517, 11.558], [10.272, 3.52, 12.065], [2.305, 0.3, 12.856], [3.96, 4.631, 14.321], [2.567, 10.072, 19.216], [0.951, 1.764, 15.631], [4.117, 4.475, 12.571], [2.39, 7.903, 16.384], [9.108, 8.576, 19.795], [1.653, 9.355, 13.635], [10.568, 3.778, 19.904], [9.098, 6.166, 15.051], [10.414, 7.214, 15.394], [2.39, 1.342, 14.42], [4.114, 8.324, 16.306], [10.214, 0.322, 15.005], [5.008, 6.832, 16.044]]}, "run_times": ["melt and quench of 2 cells with the learned potential PET-MAD, 64 runs (167 atoms): 2,477 to 5,431 s each on 4 vCPUs (AMD EPYC, Intel Xeon).", "r²SCAN relaxation, 128 runs (167 atoms): 90 to 1,024 s each on 16 vCPUs (AMD EPYC, Intel Xeon).", "HSE06 single point, 4 runs (167 atoms): 403 to 511 s each on 16 vCPUs (AMD EPYC)."]}